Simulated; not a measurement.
{"formula": "LaRu2P2", "space_group": "I4/mmm", "property": "surface energy and work function", "of": {"face": "(1 0 3)", "termination": "Ru, with P at 0.50 Å beneath it as cut"}, "method": {"name": "r²SCAN on a slab", "program": "dft", "known_error": "In our r²SCAN tests, work functions were 0.2 eV too low on average and up to 0.7 (37 faces of 16 crystals), and five elements' mean surface energies within 21% of measurement; compounds' are untested."}, "notes": ["The surface stress is rough: in our test on one face of a metal, it went from 0.8 to 1.9 N/m with the mesh and the thickness.", "The slab is bare and stoichiometric. A learned potential (PET-OMat) chose its cut and starting positions, from which r²SCAN relaxed it. A reconstruction may have been missed, and no other thickness was tried."], "structure": {"cell": {"a": 4.027, "c": 10.958}, "sites": [["La", "2a", 0, 0, 0], ["Ru", "4d", 0, 0.5, 0.25], ["P", "4e", 0, 0, 0.3547]], "relaxed_in": "r²SCAN", "starting_structure": "a calculated one from the Materials Project", "slab": {"atoms": 30, "thickness_A": 16.2, "surface_cell": {"a": 4.03, "b": 8.4, "gamma": 103.9}}}, "values": {"surface_energy_J_per_m2": 1.37, "work_function_eV": 3.9, "tensile_surface_stress_averaged_over_directions_N_per_m": 1.5, "outer_atoms_move_out_from_slab_middle_A": {"Ru": -0.18}}, "ground_state": {"method": "r²SCAN", "program": "dft", "energy_above_hull_meV_per_atom": 0, "magnetic_order": "none"}, "notes_on_the_results": {"notes": ["The cut breaks 18.3 La–Ru (3.40 Å), 12.2 La–P (3.26 Å), 6.1 Ru–P (2.32 Å), 6.1 Ru–Ru (2.85 Å) and 3.0 La–La (4.03 Å) bonds per nm², for the two new faces together."]}, "run_times": {"this_property": ["The learned potential PET-OMat, first guess at the structure, which DFT may not use (5 atoms): 9 s on 4 vCPUs (Intel Xeon).", "The learned potential PET-OMat, screening and relaxations of candidate slabs, 3 runs (at most 112 atoms): from 38 s (1 face) to 2.3 min (12 faces) on 16 vCPUs (Intel Xeon), summing to 3.9 min.", "r²SCAN relaxation in a fixed cell, 4 runs (cell with vacuum): from 14 s (15 atoms, 81 k-points, 5 steps) to 74 s (30 atoms, 45 k-points, 8 steps) on 16 vCPUs (AMD EPYC), summing to 2.7 min.", "r²SCAN single point, 4 runs: from 31 s to 64 s (both of those: 5 atoms, 2,352 k-points) on 4 vCPUs (AMD EPYC), summing to 3.1 min.", "r²SCAN single point, 4 runs: from 28 s (10 atoms, 1,176 k-points) to 53 s (30 atoms, 98 k-points, cell with vacuum) on 16 vCPUs (AMD EPYC), summing to 2.6 min.", "Together these used 2.7 vCPU-hours.", "These runs were for 4 cuts of its faces together."]}}